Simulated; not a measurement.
{"fragment": "N2", "formula": "N2", "face": "hexagonal MoSi₂(10-11)", "about": "Part of a network of reactions for the thermal atomic layer deposition of MoSi2 on itself. The slab was cut from the crystal at rev-vdW-DF2's lattice (a = 4.612, c = 6.600 Å), and is 6.8 Å thick, with its lowest 45% of atoms held and Si outermost. In rev-vdW-DF2 it had the lowest surface energy, by only 0.7%, of 24 endings of 6 low-index faces that aren't polar, each in its smallest cell, at chemical potentials midway between those of the film's equilibria with its two neighbouring solids. In rev-vdW-DF2's tests of this slab with Cl, CO and an adatom, a finer k-mesh than the energies' moved an energy of adsorption by up to 0.02 eV (1.5%), a wider cell (where the site was the same) by 0.02 eV (1.3%), and more held layers by 0.03 eV (2.0%), where the percentages are of those energies' mean size. The solid MoSi2 of a cycle's reactions is the usual form, against which this one's static energy is +0.028 eV an atom in rev-vdW-DF2. The film is taken to be this form of the crystal, though it may grow in another, or be amorphous.", "method": "Plane-wave PAW DFT. rev-vdW-DF2 made the structures and vibrations, from starts that learned potentials proposed, and r²SCAN+rVV10, optB88-vdW and RPBE are single points on those structures. optB88-vdW is close kin to rev-vdW-DF2, so their agreement shows little, and RPBE has no dispersion, so it binds large fragments too weakly. A star marks what is adsorbed. Each fragment is alone in its cell on a clean face, where a film that grows is crowded and rough. Energies are electronic, with no zero-point energy unless they say so. The slab is Mo18Si42, with its lowest 27 atoms held, in a cell of 1.07 nm² by 22.5 Å, with a dipole correction. Its k-mesh is 2×2 shifted for structures and 3×3 for energies, which are extrapolated from a Gaussian smearing of 0.2 eV. Each energy had a search for lower electronic states. rev-vdW-DF2's also tested for a magnet, and the other methods have spin only where it found one. Free molecules and solids were relaxed in rev-vdW-DF2 too, in cells and meshes of their own, and each method has one cutoff for them and the slab. Atoms count as bonded within 1.22 times the sum of their covalent radii plus 0.1 Å, and hollows of different stacking aren't told apart. Wavenumbers are with the slab held still, so by the reduced mass the stretch of a bond to one of its atoms is too low, by up to about half where that atom is much the lighter.", "search": "The learned potential PET-MAD relaxed 40 starts, which were made by docking it at random sites. It then tried 16 changes to the lowest. Another learned potential relaxed 48 more starts. DFT relaxed 5 of the proposed structures.", "known_errors": ["Against 9 binding energies of H, O and small molecules on Ru, Rh and Ir, derived from measurements, the mean absolute error was 0.33 eV (29% of the mean size) in rev-vdW-DF2, 0.49 (43%) in r²SCAN+rVV10, 0.33 (29%) in optB88-vdW and 0.29 (25%) in RPBE. In rev-vdW-DF2, all of them were too strong. RPBE's error is mostly that of NH₃ and two alkanes, which it binds too weakly or not at all. In rev-vdW-DF2, 7 differences between them of over 0.2 eV (0.61 on average) were 25% off, and 100% had the right sign. So rev-vdW-DF2 missed our pass mark (0.2 eV and 25%, with differences under 50% off and 85% right in sign). Trends between faces are barely tested. No measured case had a halogen, a precursor or a large ligand, or was on Mo or a compound.", "A random 75 early fragments were searched again, about three times as hard and from another seed. In rev-vdW-DF2 that found a state over 0.1 eV lower (3% of a mean formation energy) in 6 of them, by at most 0.8 eV. The larger ones among them had had about 50 to 65 starts on PET-MAD, where later ones have 112."], "adsorption_energy_eV": {"reaction": "N2(g) → N2*", "rev-vdW-DF2": -0.14, "r²SCAN+rVV10": -0.19, "optB88-vdW": -0.13, "RPBE": 0.52, "range": "0.71 eV, 290% of their mean size (0.06 eV without RPBE)", "signs": "differ, but only by RPBE's"}, "formation_energy_eV": {"reaction": "2 NH3(g) → N2* + 3 H2(g)", "rev-vdW-DF2": 1.54, "r²SCAN+rVV10": 1.8, "optB88-vdW": 1.41, "RPBE": 2.13, "range": "0.72 eV, 42% of their mean size (0.39 eV without RPBE)", "signs": "agree"}, "desorption": {"about": "Whole, by detailed balance with an ideal gas, assuming that every collision sticks with no barrier, on 15 sites a nm². It may react sooner. The adsorbate's atoms vibrate harmonically on a rigid slab, with imaginary modes and those under 50 cm⁻¹ raised to that, which understates the entropy of what is loosely bound.", "°C": [200, 300, 400], "rev-vdW-DF2_zero_point_change_on_adsorbing_eV": 0.06, "unbound_at_this_structure_or_too_weakly_bound_for_a_rate_in": ["rev-vdW-DF2", "r²SCAN+rVV10", "optB88-vdW", "RPBE"]}, "in_rev-vdW-DF2": {"bonded": "N to 1 Si; N to 1 Mo", "bonds_to_the_slab_Å": {"N1–Si(s)": [2.06], "N2–Mo(s)": [1.97]}, "own_bonds_Å": {"N1–N2": 1.16}, "bader_charge_e": -0.72, "bader_charges_e": {"N1": -0.35, "N2": -0.37}, "work_function_eV": {"clean": 5.07, "with_it": 4.93}, "d_band_centre_of_the_bonded_atoms_when_clean_eV": -0.1, "largest_move_of_a_slab_atom_Å": 1.14, "wavenumbers_cm-1": "141 172 393 405 426 1777", "poses_and_their_eV_above_it_on_the_structures_mesh": [["N to 1 Si; N to 1 Mo", 0.0], ["no bond to the slab", 0.03], ["N to 1 Mo", 0.06]], "structure_Å": "N1 0.00 0.00 1.36; N2 0.70 0.46 0.55; Si(s) -1.71 -0.56 0.34; Mo(s) 1.43 1.12 -1.16"}, "notes_on_the_results": {"doubts": ["It moves an atom of the slab by 1.14 Å, so it doesn't simply lie on the face as that was cut."]}, "run_times": ["a search for a fragment's poses with the learned potential PET-MAD (62 atoms): 134 s on 16 vCPUs (AMD EPYC).", "relaxations with a learned potential, and not DFT (62 atoms): 6 s on one shared H100.", "rev-vdW-DF2 relaxation of a slab, 6 runs (60 to 62 atoms): 35 to 271 s each on 16 vCPUs (AMD EPYC, Intel Xeon).", "rev-vdW-DF2 single point on a slab, with a search for lower electronic states, 4 runs (60 to 62 atoms): 17 to 211 s each on 16 vCPUs (AMD EPYC).", "r²SCAN+rVV10 single point on a slab, with a search for lower electronic states, 2 runs (60 to 62 atoms): 61 to 96 s each on 16 vCPUs (AMD EPYC, Intel Xeon).", "optB88-vdW single point on a slab, with a search for lower electronic states, 2 runs (60 to 62 atoms): 31 to 101 s each on 16 vCPUs (Intel Xeon).", "RPBE single point on a slab, with a search for lower electronic states, 2 runs (60 to 62 atoms): 18 to 34 s each on 16 vCPUs (AMD EPYC, Intel Xeon).", "rev-vdW-DF2 force constants of an adsorbate by finite differences in the DFT code (62 atoms): 114 s on 16 vCPUs (AMD EPYC)."]}